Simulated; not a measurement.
{"formula": "AgPtIO6", "space_group": "P-31c", "property": "electric field gradients and quadrupole couplings", "method": {"name": "r²SCAN", "program": "dft", "known_error": "In our tests on 74 crystals, 83 quadrupole couplings of various elements lay typically 10% from the measured ones, and within 25% four times in five, though small ones can be far off."}, "notes": ["The gradients are for atoms at rest. Vzz is the tensor's principal value of largest size. A coupling is the size of eQVzz/h, for the isotope's tabulated quadrupole moment Q (Stone, IAEA, INDC(NDS)-0833, 2021).", "Spin–orbit coupling is left out, which can move the gradients at and beside Pt and I. In our tests it moved some heavy elements' by next to nothing, and Bi's in Bi₂Se₃ by over half.", "The remaining notes are on the crystal's structure and ground state.", "r²SCAN puts Cu's and Ag's filled d levels too high, so such a compound's gap is typically 0.8 to 1.5 eV too narrow, and can close."], "structure": {"cell": {"a": 5.199, "c": 10.242}, "sites": [["Ag", "2b", 0, 0, 0], ["Pt", "2c", "1/3", "2/3", 0.25], ["I", "2d", "2/3", "1/3", 0.25], ["O", "12i", 0.0125, 0.3709, 0.6461]], "relaxed_in": "r²SCAN", "starting_structure": "a calculated one from the Alexandria database"}, "values": {"sites": {"Ag": {"Vzz_1e21_V_per_m2": -3.79, "asymmetry": 0.0}, "Pt": {"Vzz_1e21_V_per_m2": null}, "I": {"Vzz_1e21_V_per_m2": 7.97, "asymmetry": 0.0, "Vzz_axis": "along c", "isotope": "127I", "quadrupole_coupling_size_MHz": 133, "highest_NQR_line_MHz": 39.8}, "O": {"Vzz_1e21_V_per_m2": -15.8, "asymmetry": 0.58, "isotope": "17O", "quadrupole_coupling_size_MHz": 9.78, "highest_NQR_line_MHz": 2.77}}}, "ground_state": {"method": "r²SCAN", "program": "dft", "energy_above_hull_meV_per_atom": 8, "magnetic_order": "none"}, "notes_on_the_results": {"notes": ["In 10²¹ V/m², Vzz comes out as +2.67 (asymmetry 0.00) at Pt. That isn't given as a value, since it's what is left of large parts that cancel, on which our codes have disagreed.", "By Löwdin's projections, I's p orbital along the axis of Vzz holds 0.82 electrons, and the two across it 0.85 each on average. These counts move charge from anions to cations, so they compare only between sites with like neighbours, and to about 0.03 electron. In our tests an imbalance of under 0.2 electron followed the gradient poorly."]}, "run_times": {"this_property": ["r²SCAN single point with electric field gradients (18 atoms, 196 k-points): 18 s on 4 vCPUs (Intel Xeon).", "r²SCAN single point (18 atoms, 196 k-points): 28 s on 4 vCPUs (Intel Xeon).", "Together these used 3.1 vCPU-minutes."]}}